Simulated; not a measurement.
{"formula": "SrPt4Ga2Al", "space_group": "R-3m", "property": "optical response and colour of a metal", "method": {"name": "r²SCAN", "program": "dft", "known_error": "In our tests on 21 metals, its reflectance near 633 nm missed the measured one by 4 percentage points in the median, but by 19 to 28 in copper, TiN and AuAl₂, and in an earlier test by 38 in VN."}, "notes": ["The spectrum is that of independent particles, without local fields or spin–orbit coupling. The free electrons' damping isn't calculated, but taken as 0.1 eV. The transitions between bands are smeared by 0.1 eV, and their lifetimes, which would smooth peaks and dips, are left out.", "A reflectance is a flat surface's at normal incidence, and the colour is that of its mirror reflection in daylight. They and ε are means over polarisations. The film is free-standing and has that mean ε, and the sunlight is AM1.5G. The sphere is far smaller than the wavelength, and a value for a range is a mean over photon energy.", "The lowest plasmon is taken as the first energy at which ε₁ rises through zero with an ε₂ under 2, or under 5 if that zero is sharp. The strongest peak of energy loss can lie far higher. Over 8 eV ε₁ often grazes zero, so the plasmon can be many eV wide, and another zero could have counted. Its energy hasn't been tested against measurement."], "values": {"unscreened_plasma_energy_of_free_electrons_eV": 5.35, "least_unscreened_plasma_energy_over_polarisations_eV": 3.55, "polarisation_of_plasmon_and_onset": "across c", "lowest_plasmon_eV": 12.93, "interband_onset_eV": null, "reflectance_percent": {"450 nm": 54, "550 nm": 65, "633 nm": 66, "650 nm": 66}, "permittivity_at_633_nm": {"ε1": -4.9, "ε2": 17}, "interband_ε2": {"0.5 eV": 37, "0.75 eV": 58, "1 eV": 45, "1.25 eV": 16, "1.5 eV": 18, "2 eV": 17, "3 eV": 7.8, "5 eV": 5.8}, "plasmonic_quality_−ε1/ε2_at_633_nm": 0.29, "colour_CIELAB": {"L*": 84, "a*": -2, "b*": 9, "C*": 9}, "sunlight_absorbed_by_an_opaque_piece_percent": 35, "daylight_through_a_10_nm_film_percent": 28, "width_of_hyperbolic_range_eV": 0.0, "absorption_of_a_small_sphere_in_water_um2_per_um3": {"400 to 700 nm": 24, "700 to 1350 nm": 4.1}, "mean_interband_ε2_from_800_to_2500_nm": 36}, "structure": {"cell": {"a": 4.283, "c": 27.514}, "sites": [["Sr", "3a", 0, 0, 0], ["Pt", "6c", 0, 0, 0.1387], ["Pt", "6c", 0, 0, 0.4114], ["Ga", "6c", 0, 0, 0.2435], ["Al", "3b", 0, 0, 0.5]], "relaxed_in": "r²SCAN", "starting_structure": "a calculated one from the Alexandria database"}, "ground_state": {"method": "r²SCAN", "program": "dft", "energy_above_hull_meV_per_atom": 117, "magnetic_order": "none"}, "notes_on_the_results": {"notes": ["The free electrons' plasma energy is 5.35 eV (6.1 across c and 3.6 along c). The plasmon is given for light polarised across c, where the crystal conducts best. That polarisation's ε₁ first rises through zero at 3.61 eV, but with an ε₂ of 6.2 that is too damped to count as a plasmon. The lowest zero that is sharp, or has little loss, is the plasmon at 12.93 eV.", "Up to 8 eV, the mean ε₂ of the transitions between bands has a local peak of 63 at 0.8 eV. For light polarised across c, the ε₂ of the transitions between bands is already over 1 at 0.3 eV, the lowest energy that is looked at, so no onset is given. A clear window, in which it stays under 1 just above the plasmon, is looked for only where the plasmon lies under 5 eV.", "At 633 nm, by axis, ε is −13 + 12i across c and 11 + 27i along c. Depending on the polarisation, it reflects 72% across c and 54% along c, a contrast of 18 points.", "The absorption of a small sphere of it in water has no strong, clear peak between 0.5 and 5 eV, but rises to 67 μm² per μm³ by 5 eV. The sphere's plasmon needs ε₁ near −3.5 and a small ε₂.", "From 4.24 eV to 5.75 eV, ε₁ is negative for one polarisation and positive for another, and that is the widest of several such stretches. But to count as hyperbolic it has to be larger in size than ε₂ in both, and no such range is 0.05 eV wide. Within that stretch it comes nearest at 4.61 eV, where ε is −1.1 + 6.0i across c and 0.94 + 5.2i along c."]}, "run_times": {"this_property": ["r²SCAN single point with independent-particle optics (8 atoms, 400 k-points, 125 bands, k·p interpolation between the k-points): 2.2 min on 4 vCPUs (Intel Xeon)."]}}